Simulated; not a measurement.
{"formula": "CsK2OsO4", "space_group": "I-4m2", "property": "effective masses", "method": {"name": "r²SCAN without spin–orbit coupling or phonons, as the bare bands' conductivity masses, averaged over each edge's carriers at 300 K", "program": "The DFT code and BoltzTraP2 26.3.1"}, "notes": ["A carrier's mass is the harmonic mean over directions.", "The distance to the next band is the least at one k-point, among the states within 0.1 eV of the edge.", "The masses are averaged over magnetic domains.", "Spin–orbit coupling on its heavy atoms can change the masses markedly.", "The moments are held in their order, which a real crystal may have lost at 300 K. Another order, even of nearly the same energy, can halve or double a heavy mass.", "The remaining notes are on the crystal's structure and ground state.", "The magnetic orders were compared without spin–orbit coupling, which is strong on Os, and can change which is lowest.", "r²SCAN can choose the wrong magnetic order, or give one to a crystal that really has none."], "caution": "Some of these results are doubtful; see the notes after them.", "structure": {"cell": {"a": 6.433, "c": 7.703}, "sites": [["Cs", "2a", 0, 0, 0], ["K", "2b", 0, 0, 0.5], ["K", "2c", 0, 0.5, 0.25], ["Os", "2d", 0, 0.5, 0.75], ["O", "8h", 0.2979, 0.7979, 0.25]], "relaxed_in": "r²SCAN", "starting_structure": "a calculated one from the Alexandria database"}, "values": {"electron_mass_mₑ": 12, "electron_masses_by_direction_mₑ": {"in the ab plane": 10, "along c": 16}, "electron_density_of_states_mass_mₑ": 7.7, "effective_density_of_conduction_states_at_300_K_per_cm3": 5.4e+20, "distance_to_the_next_conduction_band_of_its_spin_eV": 0.21, "hole_mass_mₑ": 37, "hole_masses_by_direction_mₑ": {"in the ab plane": 35, "along c": 40}, "hole_density_of_states_mass_mₑ": 21, "effective_density_of_valence_states_at_300_K_per_cm3": 2.5e+21, "distance_to_the_next_valence_band_of_its_spin_eV": 1.56}, "ground_state": {"method": "r²SCAN", "program": "dft", "energy_above_hull_meV_per_atom": 35, "magnetic_order": "antiferromagnetic", "kind_of_order_is_decided_in_this_method": false}, "notes_on_the_results": {"notes": ["The gap of these bands, 0.43 eV, is well under HSE06's, 1.78, but HSE06 can overstate the gaps of such compounds, so either may be the nearer.", "The real crystal may be a metal, without these band edges.", "The magnetic cell is twice as large as the crystal's primitive cell. That folds the bands, so the next band can be the same one, brought from another wavevector.", "The remaining notes are on the crystal's structure and ground state.", "The magnetic order is undecided, since the lowest states are too close to rank with confidence.", "The gap depends on the order: in r²SCAN and on the same k-points, another state, with a net moment of 1.0 μB per formula unit, has a gap that is 0.11 eV narrower.", "In its magnetic order, a distortion strains the crystal by up to 0.7% and shifts atoms by up to 0.03 Å, which is averaged out in the structure that is given.", "Without a U, the gap in r²SCAN of a compound with moments on an open d shell can be several times too narrow."], "on_the_method": {"known_error": "We have no test on magnets or on bands as narrow as its electrons' and holes', whose masses depend strongly on the functional, and whose real carriers often hop as small polarons."}}, "run_times": {"this_property": ["r²SCAN single point with band energies, 5 runs (16 atoms, 144 k-points, spin-polarised): from 26 s (bands at 42 k-points) to 2.4 min (bands at 320 k-points) on 16 vCPUs (Intel Xeon), summing to 6.1 min.", "BoltzTraP2, band interpolation and Boltzmann transport (16 atoms, 8 bands, 80 irreducible k-points): 3 s on 4 vCPUs (Intel Xeon).", "Together these used 98 vCPU-minutes."]}}